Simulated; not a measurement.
{"material": "HfO2 with Fe on 12.5% of the cation sites and compensating vacancies on 3.12% of the O sites, stress-free", "series": ["HfO2 with 4 X on cation sites and 2 anion vacancies, in a cell of 32 formula units, stress-free: the element X changes", "Fluorite oxides with 4 Fe on cation sites and 2 anion vacancies, in a cell of 32 formula units, stress-free: the host changes", "HfO2 with 2n Fe on cation sites and n anion vacancies, in a cell of 32 formula units, stress-free: the number n changes"], "method": "Plane-wave PAW DFT in our DFT code, with static nuclei, in a neutral periodic cell of 32 formula units, Hf28Fe4O62. Structures were searched with the learned potential PET-MAD, which also proposed the steps, and relaxed on r²SCAN+rVV10's forces at the k-point (¼, ¼, ¼). Values in r²SCAN, PBEsol and LDA are each relaxed again in that functional, on its own lattice, and HSE06's are single points on the r²SCAN+rVV10 structures. Energies, gaps and charges are taken on four k-points that include Γ, after a search for lower electronic states, which also tries spin in the main method, and in the others if the gap is narrow. A gap is between the last filled and the first empty level there, a defect's included. The smooth cutoff is centred at 570 eV, or 510 eV in HSE06. The cell's edges are free and its angles held, but for the monoclinic phase's own. The polar phase's long axis is a, its polar and spacer layers alternate along b, and its polar axis is c. Space groups are those of the pure oxides. Each phase was tested for a plateau by relaxing its atoms further, towards 0.001 eV/Å, and then its cell if they moved, and any fall of over 0.5 meV per formula unit was kept. The cations are in one fixed quasi-random arrangement. The moments of Fe start high and parallel, and there is no Hubbard U. The search for lower states seldom changes that order, though opposed moments can lie lower, and by unlike amounts in different structures. Coordinations are Hoppe's effective ones, with their weighted bond lengths. PET-MAD tried each compensating vacancy or guest anion on each site in turn, separately in each stress-free phase. With several such vacancies that reaches only a few of their arrangements, so a phase's lowest one may lie several to tens of meV per formula unit under the one that is given. The search for the tetragonal phase leans against forms in which Hf and Zr lose their eighth bond, and of two searches for a sevenfold phase, one that keeps it whole is preferred to one that half collapses. Two cells' levels are lined up by the mean electrostatic potential at their O atoms. There is no vibrational, surface or interface energy.", "known_errors": ["The checks against measurements give mean differences, for r²SCAN+rVV10 unless another method is named. Our marks were set beforehand. A value's is in brackets, and changes between compositions or stresses have to be within 50% of their size, with 80% going the right way.", "The polar phase's lattice constants, against measured ones of HfO2 with Ce, Y or Zr and of ZrO2: 0.6% off on 16 values (mark 1%). This met our marks.", "The HSE06 gap, against a film of Hf0.5Zr0.5O2: 6% too high on 1 value (mark 10%). This met our marks.", "The tetragonal phase's energy over the monoclinic's at 0 K, against the heats of that change in hot HfO2 and ZrO2: 28% too high on 2 values (mark 30%); the change is 98% off. This missed our marks.", "Whether the dopants with which one lab found a high remanent polarisation (Y, La, Sr, Ba, Nd, Sm and Er) favour polar over monoclinic HfO2, at 6.25%, more than those with a low one (Al, Ga, In, Mg, Co and Ni): 42 of 42 pairs go the right way. This met our marks. The order within either group wasn't tested.", "Which way HfO2's phases move with more Y, Sr, Ba, Mg or Ce, against experiment: 5 of 6 go the right way. This met our marks. The wrong one is Mg's.", "Other dopants weren't checked, nor the effects of vacancies or strain.", "VASP's r²SCAN+rVV10 differs by 6% on 23 energies (of 36 meV per formula unit on average).", "In undoped crystals, on 33 energies (of 47 meV per formula unit on average), the differences from the RPA are 6% for r²SCAN+rVV10, 33% for r²SCAN, 13% for PBEsol, 35% for LDA and 50% for HSE06.", "A doped cell's stress-free phases are searched twice, the second time harder. So a lower form may remain.", "Another quasi-random arrangement of the dopants changed 84 energies between phases by 24% on average, and 28 meV per formula unit at most."], "doubts": ["Some of these results are doubtful; see the notes after them."], "energy_over_the_polar_phase_meV_per_formula_unit": {"monoclinic (P2₁/c)": {"r²SCAN+rVV10": -43.0, "r²SCAN": -58.1, "PBEsol": -57.1, "HSE06": -67.5, "methods_agree_on_the_sign": "yes"}, "antipolar orthorhombic (Pbca)": {"r²SCAN+rVV10": -8.4, "r²SCAN": -1.9, "PBEsol": -5.7, "HSE06": 5.0, "methods_agree_on_the_sign": "no"}, "tetragonal (P4₂/nmc)": {"r²SCAN+rVV10": -17.3, "r²SCAN": -12.5, "PBEsol": -18.8, "HSE06": -11.6, "methods_agree_on_the_sign": "yes"}, "non-polar orthorhombic (Pbcn)": {"r²SCAN+rVV10": 53.7, "r²SCAN": 17.0, "PBEsol": 47.7, "HSE06": -1.2, "methods_agree_on_the_sign": "too close to tell among these, but there is no value in LDA"}}, "lowest_of_these": {"r²SCAN+rVV10": "monoclinic", "r²SCAN": "monoclinic", "PBEsol": "monoclinic", "LDA": "monoclinic", "HSE06": "monoclinic"}, "r²SCAN+rVV10_over_the_polar_phase_in_two_other_quasi_random_arrangements_searched_once_meV_per_formula_unit": [{"monoclinic": -30.0, "antipolar": 9.8, "tetragonal": 26.4, "Pbcn": 72.3}, {"monoclinic": -50.9, "antipolar": -15.0, "tetragonal": -0.9, "Pbcn": 64.9}], "changes": {"from": "HfO2, stress-free", "the monoclinic (P2₁/c) phase's energy over the polar phase's, in meV per formula unit": {"r²SCAN+rVV10": 1.2, "r²SCAN": 3.6, "PBEsol": 3.7, "HSE06": 1.8, "methods_agree_on_the_sign": "too close to tell"}, "the antipolar orthorhombic (Pbca) phase's energy over the polar phase's, in meV per formula unit": {"r²SCAN+rVV10": 11.4, "r²SCAN": 14.1, "PBEsol": 11.0, "HSE06": 18.4, "methods_agree_on_the_sign": "yes"}, "the tetragonal (P4₂/nmc) phase's energy over the polar phase's, in meV per formula unit": {"r²SCAN+rVV10": -98.6, "r²SCAN": -95.2, "PBEsol": -94.1, "HSE06": -88.8, "methods_agree_on_the_sign": "yes"}, "the non-polar orthorhombic (Pbcn) phase's energy over the polar phase's, in meV per formula unit": {"r²SCAN+rVV10": -12.2, "r²SCAN": -3.4, "PBEsol": -14.9, "HSE06": 2.9, "methods_agree_on_the_sign": "no among these, but there is no value in LDA"}, "the polar phase's gap, in eV": {"r²SCAN+rVV10": -3.4, "r²SCAN": -3.35, "PBEsol": -3.84, "LDA": -4.16, "HSE06": -2.59, "methods_agree_on_the_sign": "yes"}, "the polar phase's last filled and first empty levels, in eV": {"HSE06": [0.43, -2.17]}}, "phases": {"polar orthorhombic (Pca2₁)": {"search": "PET-MAD relaxed 259 starts, of which 174 kept this phase, and r²SCAN+rVV10 refined 3.", "r²SCAN+rVV10": {"a_b_c_A": [5.222, 5.003, 5.044], "volume_per_cation_site_A3": 32.94, "by_element": {"Fe": {"coordination": 5.2, "bond_A": 2.005, "bader_charge_e": 1.87}, "Hf": {"coordination": 6.5, "bond_A": 2.119, "bader_charge_e": 2.72}, "O": {"coordination": 3.3, "bond_A": 2.106, "bader_charge_e": -1.35}}, "mean_anion_shifts_from_fluorite_A": {"tetragonal_along_a": 0.355, "polar_along_c": 0.256, "antipolar_along_c": 0.284}, "moment_muB": 20.0, "rms_shift_from_the_pure_phase_A": 0.25}, "r²SCAN": {"a_b_c_A": [5.244, 5.016, 5.06]}, "PBEsol": {"a_b_c_A": [5.225, 5.004, 5.043]}, "LDA": {"a_b_c_A": [5.172, 4.961, 4.997]}, "gap_eV": {"r²SCAN+rVV10": 1.58, "r²SCAN": 1.63, "PBEsol": 0.54, "LDA": 0.21, "HSE06": 3.55}, "lowest_sites_found": [{"what": "anion vacancy", "bonded_sites": ["Fe", "Hf", "Hf"], "nearest_dopant_A": 2.1, "nearest_vacancy_A": 2.7}, {"what": "anion vacancy", "bonded_sites": ["Fe", "Hf", "Hf"], "nearest_dopant_A": 2.1, "nearest_vacancy_A": 2.7}]}, "monoclinic (P2₁/c)": {"search": "PET-MAD relaxed 187 starts, of which 184 kept this phase, and r²SCAN+rVV10 refined 7.", "r²SCAN+rVV10": {"a_b_c_A": [5.273, 5.087, 5.141], "angles_deg": [90.0, 90.0, 99.3], "volume_per_cation_site_A3": 34.03, "by_element": {"Fe": {"coordination": 5.1, "bond_A": 1.995, "bader_charge_e": 1.87}, "Hf": {"coordination": 6.5, "bond_A": 2.116, "bader_charge_e": 2.71}, "O": {"coordination": 3.3, "bond_A": 2.103, "bader_charge_e": -1.35}}, "moment_muB": 20.0}, "r²SCAN": {"a_b_c_A": [5.295, 5.106, 5.147], "angles_deg": [90.0, 90.0, 99.4]}, "PBEsol": {"a_b_c_A": [5.275, 5.091, 5.142], "angles_deg": [90.0, 90.0, 99.6]}, "LDA": {"a_b_c_A": [5.224, 5.043, 5.102], "angles_deg": [90.0, 90.0, 99.6]}, "gap_eV": {"r²SCAN+rVV10": 1.75, "r²SCAN": 1.78, "PBEsol": 0.71, "LDA": 0.42, "HSE06": 3.7}, "last_filled_and_first_empty_levels'_shifts_from_the_polar_phase_eV": {"HSE06": [-0.06, 0.09]}, "lowest_sites_found": [{"what": "anion vacancy", "bonded_sites": ["Fe", "Hf", "Hf"], "nearest_dopant_A": 2.1, "nearest_vacancy_A": 5.5}, {"what": "anion vacancy", "bonded_sites": ["Fe", "Hf", "Hf"], "nearest_dopant_A": 2.0, "nearest_vacancy_A": 5.5}]}, "antipolar orthorhombic (Pbca)": {"search": "PET-MAD relaxed 171 starts, of which 170 kept this phase, and r²SCAN+rVV10 refined 18.", "r²SCAN+rVV10": {"a_b_c_A": [5.21, 4.982, 5.017], "volume_per_cation_site_A3": 32.55, "by_element": {"Fe": {"coordination": 5.4, "bond_A": 2.027, "bader_charge_e": 1.85}, "Hf": {"coordination": 6.7, "bond_A": 2.124, "bader_charge_e": 2.72}, "O": {"coordination": 3.4, "bond_A": 2.112, "bader_charge_e": -1.35}}, "moment_muB": 20.0}, "r²SCAN": {"a_b_c_A": [5.221, 4.997, 5.034]}, "PBEsol": {"a_b_c_A": [5.21, 4.982, 5.018]}, "LDA": {"a_b_c_A": [5.167, 4.938, 4.972]}, "gap_eV": {"r²SCAN+rVV10": 2.02, "r²SCAN": 2.05, "PBEsol": 1.05, "LDA": 0.79, "HSE06": 3.82}, "last_filled_and_first_empty_levels'_shifts_from_the_polar_phase_eV": {"HSE06": [-0.24, 0.04]}, "lowest_sites_found": [{"what": "anion vacancy", "bonded_sites": ["Fe", "Fe", "Hf", "Hf"], "nearest_dopant_A": 2.2, "nearest_vacancy_A": 2.6}, {"what": "anion vacancy", "bonded_sites": ["Fe", "Fe", "Hf", "Hf"], "nearest_dopant_A": 2.2, "nearest_vacancy_A": 2.6}]}, "tetragonal (P4₂/nmc)": {"search": "PET-MAD relaxed 211 starts, of which 208 kept this phase, and r²SCAN+rVV10 refined 18.", "r²SCAN+rVV10": {"a_b_c_A": [5.109, 5.037, 5.074], "volume_per_cation_site_A3": 32.64, "by_element": {"Fe": {"coordination": 4.4, "bond_A": 1.948, "bader_charge_e": 1.84}, "Hf": {"coordination": 6.7, "bond_A": 2.13, "bader_charge_e": 2.73}, "O": {"coordination": 3.3, "bond_A": 2.109, "bader_charge_e": -1.35}}, "moment_muB": 20.0, "rms_shift_from_the_pure_phase_A": 0.41, "share_of_Hf_and_Zr_with_eight_bonds_of_those_that_vacancies_allow": 0.33}, "r²SCAN": {"a_b_c_A": [5.127, 5.05, 5.086]}, "PBEsol": {"a_b_c_A": [5.11, 5.037, 5.073]}, "LDA": {"a_b_c_A": [5.063, 4.994, 5.029]}, "gap_eV": {"r²SCAN+rVV10": 1.67, "r²SCAN": 1.71, "PBEsol": 0.7, "LDA": 0.42, "HSE06": 3.56}, "last_filled_and_first_empty_levels'_shifts_from_the_polar_phase_eV": {"HSE06": [0.02, 0.03]}, "lowest_sites_found": [{"what": "anion vacancy", "bonded_sites": ["Fe", "Fe", "Hf", "Hf"], "nearest_dopant_A": 2.1, "nearest_vacancy_A": 3.2}, {"what": "anion vacancy", "bonded_sites": ["Fe", "Hf", "Hf", "Hf"], "nearest_dopant_A": 2.1, "nearest_vacancy_A": 3.2}]}, "non-polar orthorhombic (Pbcn)": {"search": "PET-MAD relaxed 171 starts, of which 171 kept this phase, and r²SCAN+rVV10 refined 15.", "r²SCAN+rVV10": {"a_b_c_A": [5.615, 4.907, 5.171], "volume_per_cation_site_A3": 35.62, "by_element": {"Fe": {"coordination": 5.0, "bond_A": 1.974, "bader_charge_e": 1.86}, "Hf": {"coordination": 5.7, "bond_A": 2.075, "bader_charge_e": 2.73}, "O": {"coordination": 2.9, "bond_A": 2.064, "bader_charge_e": -1.35}}, "moment_muB": 20.0}, "r²SCAN": {"a_b_c_A": [5.686, 4.891, 5.202]}, "PBEsol": {"a_b_c_A": [5.608, 4.915, 5.165]}, "gap_eV": {"r²SCAN+rVV10": 1.83, "r²SCAN": 1.9, "PBEsol": 0.74, "HSE06": 3.84}, "last_filled_and_first_empty_levels'_shifts_from_the_polar_phase_eV": {"HSE06": [-0.14, 0.15]}, "lowest_sites_found": [{"what": "anion vacancy", "bonded_sites": ["Fe", "Fe", "Hf"], "nearest_dopant_A": 2.0, "nearest_vacancy_A": 9.1}, {"what": "anion vacancy", "bonded_sites": ["Fe", "Hf", "Hf"], "nearest_dopant_A": 2.0, "nearest_vacancy_A": 9.1}]}}, "r²SCAN+rVV10_structure_of_the_polar_phase": {"cell_A": [[10.445, 0.0, 0.0], [0.0, 10.005, 0.0], [0.0, 0.0, 10.087]], "fractional_positions": {"Fe": "0.0005 0.0100 0.0106; 0.2140 0.5004 0.2569; 0.5314 0.4957 0.5139; 0.4981 0.7184 0.7296", "Hf": "0.0189 0.0090 0.4971; 0.9840 0.2410 0.2459; 0.9804 0.2350 0.7529; 0.0192 0.5102 0.9974; 0.0103 0.5041 0.5008; 0.9882 0.7459 0.2448; 0.9866 0.7458 0.7453; 0.2374 0.0152 0.2405; 0.2338 0.0201 0.7573; 0.2693 0.2611 0.0160; 0.2636 0.2458 0.5018; 0.2353 0.5121 0.7400; 0.2715 0.7303 0.9889; 0.2594 0.7254 0.4729; 0.5062 0.0190 0.0211; 0.5113 0.0050 0.4990; 0.4878 0.2640 0.2665; 0.4806 0.2422 0.7552; 0.5229 0.5152 0.9909; 0.4938 0.7352 0.2535; 0.7339 0.0093 0.2509; 0.7215 0.0028 0.7559; 0.7631 0.2424 0.9991; 0.7656 0.2356 0.5008; 0.7363 0.5086 0.2501; 0.7398 0.5087 0.7490; 0.7707 0.7460 0.9967; 0.7646 0.7403 0.4987", "O": "0.1371 0.1515 0.1261; 0.1169 0.1438 0.3731; 0.1283 0.1514 0.6247; 0.1029 0.1099 0.8779; 0.0653 0.4086 0.1739; 0.1800 0.4117 0.4341; 0.0636 0.4104 0.6824; 0.1846 0.4127 0.9220; 0.1419 0.6458 0.1211; 0.1028 0.6383 0.3719; 0.1355 0.6465 0.6182; 0.1184 0.6482 0.8692; 0.0767 0.9086 0.1611; 0.1800 0.9014 0.4080; 0.0865 0.9038 0.6692; 0.3904 0.1341 0.1411; 0.3645 0.1101 0.3820; 0.3775 0.0958 0.6333; 0.3566 0.1118 0.8927; 0.3199 0.3641 0.1844; 0.4314 0.3510 0.4417; 0.3152 0.3377 0.6829; 0.4364 0.3447 0.9317; 0.4091 0.6426 0.0965; 0.3434 0.6203 0.3320; 0.3830 0.6192 0.6053; 0.3766 0.6016 0.8597; 0.3324 0.8906 0.1030; 0.4220 0.8426 0.4212; 0.3059 0.8511 0.8277; 0.6334 0.1442 0.1269; 0.6152 0.1434 0.3782; 0.6282 0.1372 0.6289; 0.6048 0.1433 0.8811; 0.5684 0.4177 0.1732; 0.6796 0.4015 0.4247; 0.5682 0.4077 0.6869; 0.6898 0.4143 0.9277; 0.6471 0.6478 0.1236; 0.6125 0.6387 0.3762; 0.6399 0.6344 0.6207; 0.6204 0.6519 0.8678; 0.5647 0.9126 0.1881; 0.6784 0.9074 0.4299; 0.5502 0.8927 0.6772; 0.6623 0.9064 0.9358; 0.8828 0.1057 0.1217; 0.8668 0.1034 0.3732; 0.8828 0.0986 0.6237; 0.8484 0.1110 0.8693; 0.8159 0.3390 0.1788; 0.9302 0.3376 0.4261; 0.8178 0.3382 0.6757; 0.9365 0.3376 0.9307; 0.8905 0.6093 0.1238; 0.8620 0.6064 0.3752; 0.8858 0.6083 0.6251; 0.8712 0.6094 0.8741; 0.8200 0.8450 0.1764; 0.9314 0.8422 0.4276; 0.8145 0.8402 0.6827; 0.9402 0.8514 0.9244"}}, "notes_on_the_results": {"doubts": ["In the antipolar phase our DFT code warned of lower_energy_magnetic_state.", "The cell that is listed as tetragonal is so only on average. It has distorted with the cell's own period, and only 33% of the Hf and Zr that could have eight bonds keep them. An undistorted tetragonal phase would lie higher.", "In LDA, the Pbcn phase relaxed to a structure nearer to the polar phase. It ended 0.19 Å rms from the pure polar phase, with 0 atoms over 0.7 Å from its sites, and 16% of the way to another variant of it."]}, "run_times": ["one phase's search with PET-MAD, and its r²SCAN+rVV10 relaxations in our DFT code, 20 runs (94 atoms): 1,104 to 6,467 s each on 8 vCPUs (AMD EPYC).", "tighter r²SCAN+rVV10 relaxations of the phases in our DFT code, 15 runs (94 atoms): 109 to 371 s each on 8 vCPUs (AMD EPYC, Intel Xeon).", "r²SCAN+rVV10 single points in our DFT code, with a search for lower electronic states and Bader charges (94 atoms): 1,994 s on 16 vCPUs (AMD EPYC).", "the phases, bands and saddle relaxed again in r²SCAN, in our DFT code, with steps from PET-MAD (94 atoms): 7,859 s on 8 vCPUs (AMD EPYC).", "tighter r²SCAN relaxations of the phases in our DFT code (94 atoms): 560 s on 8 vCPUs (AMD EPYC).", "r²SCAN single points in our DFT code, with a search for lower electronic states (94 atoms): 2,047 s on 16 vCPUs (AMD EPYC).", "the phases, bands and saddle relaxed again in PBEsol, in our DFT code, with steps from PET-MAD (94 atoms): 5,047 s on 8 vCPUs (AMD EPYC).", "tighter PBEsol relaxations of the phases in our DFT code (94 atoms): 436 s on 8 vCPUs (AMD EPYC).", "PBEsol single points in our DFT code, with a search for lower electronic states (94 atoms): 1,011 s on 16 vCPUs (AMD EPYC).", "the phases, bands and saddle relaxed again in LDA, in our DFT code, with steps from PET-MAD (94 atoms): 6,321 s on 8 vCPUs (AMD EPYC).", "tighter LDA relaxations of the phases in our DFT code (94 atoms): 341 s on 8 vCPUs (AMD EPYC).", "LDA single points in our DFT code, with a search for lower electronic states (94 atoms): 715 s on 16 vCPUs (AMD EPYC).", "HSE06 single points in our DFT code, with a search for lower electronic states (94 atoms): 190 s on one H200.", "r²SCAN+rVV10 single points in our DFT code, with a search for lower electronic states, 3 runs (94 atoms): 488 to 747 s each on 16 vCPUs (AMD EPYC).", "HSE06 single points in our DFT code, with a search for lower electronic states (94 atoms): 211 s on one H100."]}